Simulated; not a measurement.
{"material": "I-43d Cu₁₅Si₄(100) on I4/mmm TaNi₂(001)", "family": "joints between two conductors", "design": {"substrate": "TaNi2", "film": "Cu15Si4", "fit": 1}, "method": "One abrupt interface between two stoichiometric slabs in vacuum, at 0 K, with the film strained to the substrate. Indices are on the axes of each space group's standard setting. Each crystal was relaxed beforehand in r²SCAN+rVV10 in VASP. The learned potential PET-MAD ranked its faces and endings, and with D3 chose the arrangement, and but for magnetic metals and some other magnets set the film's thinning and inner displacements and each slab's far face, which DFT holds as they are. r²SCAN+rVV10 in our DFT code (PAW, 480 eV, dipole correction) relaxed up to 6 Å on each side of the interface, and the same atoms of each slab alone, for up to three pairs of endings. The values are those of the pair with the highest work of separation less the cost of its two cuts, which is the potential's less what the bare slabs gain in DFT.", "check_against_measurements": {"summary": "The works were compared with published values for 30 pairs. The 6 pairs of solid elements, whose values rest on estimated surface energies, were 0.27 J/m² off (root mean square), but the 24 of a metal on a carbide, nitride or boride, mostly measured as liquid drops and then raised by 28% (the median by which the solid metals' calculated surface energies exceed their liquids' measured surface tensions), were 1.3 J/m² too high on average, and their differences hardly beat predicting none (1.15 against 1.26 J/m²). The work functions of 41 faces, nearly all of elements, were 0.31 eV off, and 0.11 eV too low on average. Works between other compounds, and the distance, are unchecked. About a fifth of the library was added after this comparison: most of its magnets, ordered alloys and semimetals, every crystal of over 24 atoms, and those with Pr, Nd or a noble gas.", "properties": {"work of separation": {"bar": "missed, with an error in a change of 1.18 J/m², against a bar of 0.45 and 1.44 for predicting no change", "least_change_taken_as_resolved": "1.45 J/m²"}, "contact potential": {"bar": "missed, with an error in a change of 0.41 eV, against a bar of 0.30 and 0.82 for predicting no change", "least_change_taken_as_resolved": "0.45 eV"}}}, "warnings": ["Only those faces of Cu₁₅Si₄ that have small cells were tried, so it may have one of lower energy.", "Nothing tests how far the two crystals would react in time, or whether this interface could be grown. Other faces, endings or oxygen contents can give very different values."], "caution": "Some of these results are doubtful; see the notes after them.", "substrate": {"formula": "TaNi2", "space_group": "I4/mmm", "lattice_lengths_A": [3.135, 3.135, 7.807], "face": "(001)", "cells_in_the_ending": 1, "outer_planes_before_relaxing": "Ni, Ta at 1.3 Å, Ni at 2.6 Å", "on_the_relaxed_bare_face": "each element's outermost atom lies at a depth of 0.0 Å for Ni and 1.2 Å for Ta", "bare_work_function_eV": 5.21}, "film": {"formula": "Cu15Si4", "space_group": "I-43d", "lattice_lengths_A": [9.591, 9.591, 9.591], "face": "(100)", "cells_in_the_ending": 1, "outer_planes_before_relaxing": "Cu₂, Cu₂Si₂ at 0.4 Å, Cu₄ at 1.0 Å, Cu₃ at 1.3 Å", "on_the_relaxed_bare_face": "each element's outermost atom lies at a depth of 0.0 Å for Cu and 0.2 Å for Si", "note": "The lattice lengths are the unstrained crystal's, and the bare levels the strained film's.", "bare_work_function_eV": 4.74}, "fit": "1 cell of Cu₁₅Si₄(100) on 9 of TaNi₂(001), with [001] along [010], in 88.4 Å² and 176 atoms; the film is strained by −1.9% and −1.9% in the plane and +2.4% along its normal", "values": {"work_of_separation_J_per_m2": 3.88, "shortest_distance_across_A": 2.15, "contact_potential_eV": -0.47}, "standard_errors": {"work_of_separation_J_per_m2": 0.04, "contact_potential_eV": 0.03, "shortest_distance_across_A": 0.02}, "definitions": {"work_of_separation_J_per_m2": "The energy to part the interface into two relaxed slabs, with the film still strained.", "shortest_distance_across_A": "The shortest distance between an atom of the substrate and one of the film.", "contact_potential_eV": "The film's work function less the substrate's, on the bare faces that join.", "standard_errors": "Rough allowances for tied endings, a field in a slab, charge in r²SCAN's bands or a semimetal's gap on the k-mesh. They aren't statistical, and leave out the method's own error."}, "search": ["the learned potential PET-MAD, with D3's dispersion, relaxed 30 placings of 3 pairs of endings, and has a work of separation of 4.22 J/m² for this one", "TaNi₂ ends, before relaxing and in one cell of its face, in Ni, Ta at 1.3 Å, Ni at 2.6 Å", "Cu₁₅Si₄ ends, before relaxing and in one cell of its face, in Cu₂, Cu₂Si₂ at 0.4 Å, Cu₄ at 1.0 Å, Cu₃ at 1.3 Å"], "other_endings": ["in the same DFT with Cu₁₅Si₄ ending in Cu₂Si₂, Cu₄ at 0.6 Å, Cu₃ at 0.9 Å, Cu₂ at 1.2 Å, which ranks 0.05 J/m² behind: contact potential −0.40 eV and work of separation 3.82 J/m², with a bare work function of 4.80 eV for Cu₁₅Si₄ and Si–Ni nearest across (its joined cell's furthest atom, of Cu, moved 1.35 Å; less sure, for a rearranged joined cell)", "in the same DFT with Cu₁₅Si₄ ending in Cu, Cu₂Si₂ at 0.4 Å, Cu₄ at 1.0 Å, Cu₃ at 1.3 Å (the cut goes through a plane of Cu₂, and leaves it partly filled, with Cu), which ranks 0.06 J/m² behind: contact potential −0.43 eV and work of separation 3.80 J/m², with a bare work function of 4.77 eV for Cu₁₅Si₄ and Si–Ni nearest across (its joined cell's furthest atom, of Cu, moved 0.86 Å)", "another pair of endings ties with the first, in this ranking or in the potential's alone, so its values could have come first"], "bonding": "shortest distance across 2.15 Å (Si–Ni, the film's atom first); contacts within 1.17 times their covalent radii and 0.7 Å of both atoms' shortest: Si–Ni 3.4 per nm² at 2.15–2.62 Å, Cu–Ni 43.0 per nm² at 2.38–2.95 Å, Cu–Ta 10.2 per nm² at 2.64–3.03 Å", "structure": {"cell_A": [[9.404, 0.0, 0.0], [0.0, 9.404, 0.0], [0.0, 0.0, 38.4]], "symbols": "Ni Ta Ni Ni Ta Ni Ni Ta Ni Ni Ta Ni Ni Ta Ni Ni Ta Ni Ni Ta Ni Ni Ta Ni Ni Ta Ni Ni Ta Ni Ni Ta Ni Ni Ta Ni Ni Ta Ni Ni Ta Ni Ni Ta Ni Ni Ta Ni Ni Ta Ni Ni Ta Ni Ni Ta Ni Ni Ta Ni Ni Ta Ni Ni Ta Ni Ni Ta Ni Ni Ta Ni Ni Ta Ni Ni Ta Ni Ni Ta Ni Cu Cu Si Si Cu Cu Cu Cu Cu Cu Cu Cu Cu Si Si Cu Cu Cu Cu Cu Cu Si Si Cu Cu Cu Cu Cu Cu Cu Cu Cu Si Si Cu Cu Cu Cu Cu Cu Si Si Cu Cu Cu Cu Cu Cu Cu Cu Cu Si Si Cu Cu Cu Cu Cu Cu Si Si Cu Cu Cu Cu Cu Cu Cu Cu Cu Si Si Cu Cu Cu Cu Cu Cu Si Si Cu Cu Cu Cu Cu Cu Cu Cu Cu Si Si Cu Cu Cu Cu", "substrate_atoms": 81, "positions_from_the_learned_potential_A": [[1.56, 1.57, 7.63], [9.4, 9.4, 8.86], [1.57, 1.57, 10.21], [9.4, 0.0, 11.48], [1.57, 1.57, 12.78], [3.19, 3.14, 14.1], [1.61, 1.67, 15.43], [0.04, 0.03, 16.62], [1.59, 1.93, 18.14], [1.56, 4.7, 7.63], [9.4, 3.13, 8.86], [1.57, 4.7, 10.21], [9.4, 3.14, 11.48], [1.57, 4.7, 12.78], [3.15, 6.26, 14.1], [1.64, 4.67, 15.4], [9.39, 3.17, 16.62], [1.6, 4.7, 17.99], [1.56, 7.84, 7.63], [9.4, 6.27, 8.86], [1.57, 7.84, 10.21], [9.4, 6.27, 11.48], [1.57, 7.84, 12.78], [3.07, 0.0, 14.1], [1.56, 7.77, 15.39], [0.01, 6.22, 16.63], [1.51, 7.73, 17.99], [4.7, 1.57, 7.63], [3.13, 9.4, 8.86], [4.7, 1.57, 10.21], [3.13, 0.0, 11.48], [4.7, 1.57, 12.78], [6.23, 3.09, 14.08], [4.64, 1.5, 15.41], [3.03, 9.4, 16.73], [4.6, 1.31, 18.04], [4.7, 4.7, 7.63], [3.13, 3.13, 8.86], [4.7, 4.7, 10.21], [3.13, 3.14, 11.48], [4.7, 4.7, 12.78], [6.23, 6.33, 14.09], [4.73, 4.72, 15.42], [3.21, 3.16, 16.79], [4.85, 4.72, 18.06], [4.7, 7.84, 7.63], [3.13, 6.27, 8.86], [4.7, 7.84, 10.21], [3.13, 6.27, 11.48], [4.7, 7.84, 12.78], [6.27, 9.39, 14.08], [4.62, 7.89, 15.4], [3.15, 6.26, 16.74], [4.61, 7.94, 18.01], [7.83, 1.57, 7.63], [6.27, 9.4, 8.86], [7.83, 1.57, 10.21], [6.27, 0.0, 11.48], [7.84, 1.57, 12.78], [9.4, 3.16, 14.08], [7.85, 1.55, 15.35], [6.27, 9.39, 16.63], [7.89, 1.51, 17.93], [7.83, 4.7, 7.63], [6.27, 3.13, 8.86], [7.83, 4.7, 10.21], [6.27, 3.14, 11.48], [7.84, 4.7, 12.78], [0.01, 6.22, 14.08], [7.74, 4.72, 15.35], [6.25, 3.06, 16.62], [7.71, 4.7, 17.83], [7.83, 7.84, 7.63], [6.27, 6.27, 8.86], [7.83, 7.84, 10.21], [6.27, 6.27, 11.48], [7.84, 7.84, 12.78], [0.06, 0.02, 14.09], [7.9, 7.84, 15.36], [6.23, 6.33, 16.66], [7.94, 7.83, 17.9], [6.83, 2.6, 30.72], [8.78, 0.68, 30.72], [4.96, 1.14, 30.76], [1.25, 2.13, 30.77], [3.47, 2.9, 30.41], [2.74, 0.38, 30.4], [1.1, 7.86, 30.06], [5.12, 4.82, 30.05], [3.1, 6.33, 30.03], [1.48, 4.37, 29.88], [4.72, 8.3, 29.89], [6.55, 6.68, 29.62], [9.07, 6.0, 29.61], [8.27, 8.27, 29.26], [7.35, 4.41, 29.26], [8.91, 2.64, 29.31], [6.71, 0.64, 29.31], [0.8, 0.51, 28.75], [5.41, 2.76, 28.75], [2.07, 2.5, 28.37], [4.15, 0.76, 28.37], [2.7, 8.26, 28.39], [3.51, 4.42, 28.4], [4.45, 6.66, 28.02], [1.76, 6.01, 28.02], [6.29, 8.3, 27.68], [9.32, 4.37, 27.68], [7.81, 6.34, 27.56], [0.37, 7.92, 27.4], [5.84, 4.75, 27.4], [7.46, 2.89, 27.26], [8.15, 0.38, 27.25], [5.86, 1.21, 26.79], [0.35, 2.06, 26.79], [2.29, 0.56, 26.72], [3.92, 2.72, 26.72], [4.29, 8.65, 26.36], [1.92, 4.02, 26.37], [2.28, 7.36, 26.01], [3.93, 5.31, 26.01], [0.35, 5.92, 25.92], [5.86, 6.76, 25.92], [8.16, 7.62, 25.54], [7.46, 5.06, 25.54], [5.84, 3.17, 25.29], [0.38, 0.1, 25.29], [7.81, 1.63, 25.16], [6.27, 9.06, 25.02], [9.35, 3.61, 25.03], [1.82, 1.99, 24.78], [4.39, 1.28, 24.78], [3.51, 3.6, 24.45], [2.67, 9.1, 24.34], [4.09, 7.05, 24.27], [1.99, 5.42, 24.3], [5.4, 4.95, 23.72], [0.87, 7.6, 23.9], [6.66, 7.12, 23.68], [8.9, 5.55, 23.67], [7.47, 3.6, 23.63], [8.22, 9.08, 23.55], [9.14, 1.9, 23.05], [6.5, 1.33, 23.12], [1.81, 3.31, 22.66], [4.7, 9.06, 22.95], [2.86, 0.99, 22.05], [4.41, 2.86, 22.43], [0.63, 9.35, 21.86], [2.75, 7.74, 22.25], [3.36, 5.16, 22.31], [1.17, 5.87, 22.03], [5.02, 6.73, 21.97], [7.03, 5.52, 21.95], [8.72, 7.27, 22.04], [9.03, 4.01, 21.63], [6.68, 8.6, 21.66], [6.66, 3.1, 21.56], [8.06, 1.3, 20.72], [5.22, 1.18, 20.96], [1.17, 2.0, 20.68], [3.5, 2.66, 19.85], [2.72, 0.18, 19.49], [4.92, 4.69, 20.52], [1.31, 7.56, 20.35], [3.27, 6.28, 19.45], [1.84, 4.39, 20.36], [4.46, 8.33, 20.44], [6.24, 6.68, 19.53], [9.23, 5.9, 19.43], [8.27, 8.11, 20.03], [7.29, 4.57, 19.93], [9.16, 3.23, 19.27], [6.4, 9.38, 19.27], [0.29, 0.24, 19.22], [6.1, 2.71, 19.25]], "relaxed_positions_A": [[1.56, 1.57, 7.63], [9.4, 9.4, 8.86], [1.57, 1.57, 10.21], [9.4, 0.0, 11.48], [1.57, 1.57, 12.78], [3.18, 3.15, 14.11], [1.61, 1.66, 15.43], [0.06, 0.03, 16.61], [1.58, 1.94, 18.13], [1.56, 4.7, 7.63], [9.4, 3.13, 8.86], [1.57, 4.7, 10.21], [9.4, 3.14, 11.48], [1.57, 4.7, 12.78], [3.16, 6.25, 14.1], [1.62, 4.69, 15.39], [9.39, 3.17, 16.62], [1.59, 4.71, 17.99], [1.56, 7.84, 7.63], [9.4, 6.27, 8.86], [1.57, 7.84, 10.21], [9.4, 6.27, 11.48], [1.57, 7.84, 12.78], [3.08, -0.0, 14.1], [1.57, 7.77, 15.39], [0.01, 6.23, 16.63], [1.51, 7.71, 17.99], [4.7, 1.57, 7.63], [3.13, 9.4, 8.86], [4.7, 1.57, 10.21], [3.13, 0.0, 11.48], [4.7, 1.57, 12.78], [6.25, 3.1, 14.09], [4.65, 1.51, 15.4], [3.04, 9.4, 16.72], [4.64, 1.36, 17.98], [4.7, 4.7, 7.63], [3.13, 3.13, 8.86], [4.7, 4.7, 10.21], [3.13, 3.14, 11.48], [4.7, 4.7, 12.78], [6.25, 6.32, 14.1], [4.74, 4.71, 15.42], [3.21, 3.16, 16.78], [4.84, 4.71, 18.07], [4.7, 7.84, 7.63], [3.13, 6.27, 8.86], [4.7, 7.84, 10.21], [3.13, 6.27, 11.48], [4.7, 7.84, 12.78], [6.27, 9.39, 14.09], [4.63, 7.87, 15.4], [3.15, 6.25, 16.73], [4.61, 7.92, 18.0], [7.83, 1.57, 7.63], [6.27, 9.4, 8.86], [7.83, 1.57, 10.21], [6.27, 0.0, 11.48], [7.84, 1.57, 12.78], [9.39, 3.16, 14.09], [7.85, 1.55, 15.35], [6.27, 9.38, 16.63], [7.91, 1.49, 17.93], [7.83, 4.7, 7.63], [6.27, 3.13, 8.86], [7.83, 4.7, 10.21], [6.27, 3.14, 11.48], [7.84, 4.7, 12.78], [0.0, 6.23, 14.09], [7.75, 4.72, 15.36], [6.25, 3.05, 16.62], [7.72, 4.69, 17.85], [7.83, 7.84, 7.63], [6.27, 6.27, 8.86], [7.83, 7.84, 10.21], [6.27, 6.27, 11.48], [7.84, 7.84, 12.78], [0.05, 0.01, 14.09], [7.89, 7.84, 15.37], [6.24, 6.33, 16.67], [7.95, 7.87, 17.92], [6.83, 2.59, 30.78], [8.77, 0.67, 30.78], [4.95, 1.13, 30.82], [1.25, 2.12, 30.82], [3.47, 2.89, 30.47], [2.73, 0.37, 30.46], [1.09, 7.85, 30.11], [5.11, 4.81, 30.11], [3.1, 6.32, 30.09], [1.48, 4.36, 29.94], [4.72, 8.29, 29.94], [6.54, 6.67, 29.67], [9.06, 5.99, 29.67], [8.26, 8.26, 29.31], [7.34, 4.4, 29.31], [8.9, 2.63, 29.36], [6.7, 0.63, 29.36], [0.8, 0.5, 28.8], [5.4, 2.75, 28.81], [2.06, 2.49, 28.43], [4.14, 0.75, 28.42], [2.69, 8.25, 28.45], [3.5, 4.41, 28.45], [4.44, 6.65, 28.08], [1.75, 6.0, 28.07], [6.28, 8.29, 27.74], [9.31, 4.36, 27.74], [7.8, 6.33, 27.62], [0.37, 7.91, 27.46], [5.83, 4.74, 27.46], [7.45, 2.88, 27.31], [8.15, 0.37, 27.31], [5.85, 1.2, 26.85], [0.35, 2.05, 26.85], [2.29, 0.55, 26.77], [3.92, 2.71, 26.78], [4.28, 8.64, 26.42], [1.91, 4.01, 26.42], [2.28, 7.35, 26.06], [3.92, 5.3, 26.06], [0.35, 5.91, 25.97], [5.85, 6.75, 25.97], [8.15, 7.61, 25.59], [7.45, 5.05, 25.59], [5.83, 3.16, 25.35], [0.37, 0.09, 25.34], [7.8, 1.62, 25.21], [6.26, 9.05, 25.08], [9.34, 3.6, 25.08], [1.82, 1.98, 24.83], [4.38, 1.27, 24.83], [3.51, 3.57, 24.49], [2.65, 9.11, 24.37], [4.09, 7.09, 24.33], [2.01, 5.42, 24.34], [5.36, 4.98, 23.8], [0.86, 7.59, 23.93], [6.67, 7.14, 23.7], [8.89, 5.53, 23.7], [7.45, 3.6, 23.66], [8.21, 9.09, 23.58], [9.11, 1.91, 23.07], [6.48, 1.33, 23.18], [1.8, 3.31, 22.71], [4.69, 9.07, 22.98], [2.92, 0.97, 21.89], [4.4, 2.87, 22.44], [0.66, 9.36, 21.95], [2.76, 7.73, 22.3], [3.35, 5.16, 22.31], [1.18, 5.88, 22.06], [5.0, 6.73, 22.01], [6.99, 5.49, 22.0], [8.71, 7.25, 22.05], [9.02, 4.03, 21.64], [6.67, 8.6, 21.67], [6.68, 3.07, 21.57], [8.08, 1.25, 20.71], [5.24, 1.19, 20.99], [1.16, 2.01, 20.71], [3.5, 2.7, 19.76], [2.78, 0.17, 19.39], [4.94, 4.7, 20.54], [1.34, 7.59, 20.37], [3.26, 6.27, 19.45], [1.81, 4.39, 20.35], [4.44, 8.33, 20.45], [6.23, 6.69, 19.52], [9.24, 5.94, 19.43], [8.29, 8.16, 20.06], [7.28, 4.58, 19.95], [9.15, 3.21, 19.29], [6.37, 9.39, 19.28], [0.33, 0.24, 19.23], [6.13, 2.69, 19.27]], "largest_force_eV_per_A": 0.029}, "notes_on_the_results": {"warnings": ["The joined cell has rearranged, moving an atom of Cu in Cu₁₅Si₄ by 1.3 Å, and another search could end elsewhere."]}, "run_times": ["structure search with the learned potential PET-MAD and D3 (176 atoms): 549 s on 16 vCPUs (AMD EPYC).", "r²SCAN+rVV10 relaxation of a slab in our DFT code, 7 runs (81 to 176 atoms): 105 to 1,994 s each on 16 vCPUs (Intel Xeon).", "r²SCAN+rVV10 single point of a slab in our DFT code, 3 runs (176 atoms): 396 to 671 s each on 60 vCPUs (Intel Xeon).", "r²SCAN+rVV10 single point of a slab in our DFT code, 4 runs (81 to 95 atoms): 256 to 295 s each on 16 vCPUs (Intel Xeon)."]}